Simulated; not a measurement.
{"formula": "CaAu6Ge2", "space_group": "P4/mmm", "property": "Bader charges", "method": {"name": "r²SCAN, with Bader's analysis of the density", "program": "our DFT code", "known_error": "In our tests on over 100 crystals, our DFT code's and VASP's mean charges of an element differed by 0.01 e in the median, and by about 0.3 e at most, in perchlorates, where our DFT code's match a calculation with all the electrons."}, "notes": ["Sites are numbered by element in the order of the structure's list, and are given only where an element's atoms differ by 0.05 e or more.", "A Bader charge is not an oxidation state: in a salt it's usually smaller, and in an alloy it also counts how the atoms share the space.", "Our own script averages the atoms' charges, and gives any maximum of the density on a bond between two like atoms of a non-metal or metalloid to those atoms.", "Electrons between the atoms, as in an electride, count as an atom's unless the density has a maximum there.", "The values leave out spin–orbit coupling."], "structure": {"cell": {"a": 4.482, "c": 8.595}, "sites": [["Ca", "1a", 0, 0, 0], ["Au", "1b", 0, 0, 0.5], ["Au", "1d", 0.5, 0.5, 0.5], ["Au", "4i", 0, 0.5, 0.2837], ["Ge", "2h", 0.5, 0.5, 0.1424]], "relaxed_in": "r²SCAN", "starting_structure": "a calculated one from the Alexandria database"}, "values": {"mean_charges_e": {"Ca": 1.48, "Au": -0.3, "Ge": 0.14}, "charges_of_unlike_sites_e": {"Au1": -0.08, "Au2": -0.1, "Au3": -0.4}, "mean_basin_volumes_Å3": {"Ca": 14.2, "Au": 20.5, "Ge": 17.7}}, "ground_state": {"method": "r²SCAN", "program": "our DFT code", "energy_above_hull_meV_per_atom": 46, "magnetic_order": "none"}, "run_times": {"this_property": ["Our DFT code, r²SCAN single point with Bader charges (9 atoms, 512 k-points): 26 s on 4 vCPUs (AMD EPYC)."]}}